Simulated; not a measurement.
{"material": "Fd-3m Ti₂C(100) on Pm-3m HfIr₃(100)", "family": "joints between two conductors", "design": {"substrate": "HfIr3", "film": "Ti2C", "fit": 1}, "method": "One abrupt interface between two stoichiometric slabs in vacuum, at 0 K, with the film strained to the substrate. Indices are on the axes of each space group's standard setting. Each crystal was relaxed beforehand in r²SCAN+rVV10 in VASP. The learned potential PET-MAD ranked its faces and endings, and with D3 chose the arrangement, and but for magnetic metals and some other magnets set the film's thinning and inner displacements and each slab's far face, which DFT holds as they are. r²SCAN+rVV10 in our DFT code (PAW, 480 eV, dipole correction) relaxed up to 6 Å on each side of the interface, and the same atoms of each slab alone, for up to three pairs of endings. The values are those of the pair with the highest work of separation less the cost of its two cuts, which is the potential's less what the bare slabs gain in DFT.", "check_against_measurements": {"summary": "The works were compared with published values for 30 pairs. The 6 pairs of solid elements, whose values rest on estimated surface energies, were 0.27 J/m² off (root mean square), but the 24 of a metal on a carbide, nitride or boride, mostly measured as liquid drops and then raised by 28% (the median by which the solid metals' calculated surface energies exceed their liquids' measured surface tensions), were 1.3 J/m² too high on average, and their differences hardly beat predicting none (1.15 against 1.26 J/m²). The work functions of 41 faces, nearly all of elements, were 0.31 eV off, and 0.11 eV too low on average. Works between other compounds, and the distance, are unchecked. About a fifth of the library was added after this comparison: most of its magnets, ordered alloys and semimetals, every crystal of over 24 atoms, and those with Pr, Nd or a noble gas.", "properties": {"work of separation": {"bar": "missed, with an error in a change of 1.18 J/m², against a bar of 0.45 and 1.44 for predicting no change", "least_change_taken_as_resolved": "1.45 J/m²"}, "contact potential": {"bar": "missed, with an error in a change of 0.41 eV, against a bar of 0.30 and 0.82 for predicting no change", "least_change_taken_as_resolved": "0.45 eV"}}}, "warnings": ["Nothing tests how far the two crystals would react in time, or whether this interface could be grown. Other faces, endings or oxygen contents can give very different values."], "substrate": {"formula": "HfIr3", "space_group": "Pm-3m", "lattice_lengths_A": [3.926, 3.926, 3.926], "face": "(100)", "cells_in_the_ending": 1, "outer_planes_before_relaxing": "Ir₂, HfIr at 2.0 Å", "on_the_relaxed_bare_face": "each element's outermost atom lies at a depth of 0.0 Å for Ir and 1.9 Å for Hf", "bare_work_function_eV": 5.14}, "film": {"formula": "Ti2C", "space_group": "Fd-3m", "lattice_lengths_A": [8.612, 8.612, 8.612], "face": "(100)", "cells_in_the_ending": 1, "outer_planes_before_relaxing": "Ti₄C₂, Ti₄C₂ at 2.2 Å", "on_the_relaxed_bare_face": "each element's outermost atom lies at a depth of 0.0 Å for C and 0.1 Å for Ti", "note": "The lattice lengths are the unstrained crystal's, and the bare levels the strained film's.", "bare_work_function_eV": 3.79}, "fit": "2 cells of Ti₂C(100) on 5 of HfIr₃(100), with [010] along [012], in 77.1 Å² and 132 atoms; the film is strained by +1.9% and +1.9% in the plane and −2.8% along its normal", "values": {"work_of_separation_J_per_m2": 4.91, "shortest_distance_across_A": 2.05, "contact_potential_eV": -1.35}, "standard_errors": {}, "definitions": {"work_of_separation_J_per_m2": "The energy to part the interface into two relaxed slabs, with the film still strained.", "shortest_distance_across_A": "The shortest distance between an atom of the substrate and one of the film.", "contact_potential_eV": "The film's work function less the substrate's, on the bare faces that join."}, "search": ["the learned potential PET-MAD, with D3's dispersion, relaxed 32 placings of 2 pairs of endings, and has a work of separation of 5.34 J/m² for this one", "HfIr₃ ends, before relaxing and in one cell of its face, in Ir₂, HfIr at 2.0 Å", "Ti₂C ends, before relaxing and in one cell of its face, in Ti₄C₂, Ti₄C₂ at 2.2 Å"], "other_endings": ["in the same DFT with HfIr₃ ending in HfIr, Ir₂ at 2.0 Å, which ranks 1.00 J/m² behind: contact potential −1.06 eV and work of separation 3.91 J/m², with a bare work function of 4.85 eV for HfIr₃ and C–Ir nearest across (its joined cell's furthest atom, of C, moved 0.39 Å)"], "bonding": "shortest distance across 2.05 Å (C–Ir, the film's atom first); contacts within 1.17 times their covalent radii and 0.7 Å of both atoms' shortest: C–Ir 7.8 per nm² at 2.05–2.31 Å, Ti–Ir 20.8 per nm² at 2.36–2.86 Å", "structure": {"cell_A": [[3.926, 7.852, 0.0], [-7.852, 3.926, 0.0], [0.0, 0.0, 35.84]], "symbols": "Hf Ir Ir Ir Hf Ir Ir Ir Hf Ir Ir Ir Hf Ir Ir Ir Hf Ir Ir Ir Hf Ir Ir Ir Hf Ir Ir Ir Hf Ir Ir Ir Hf Ir Ir Ir Hf Ir Ir Ir Hf Ir Ir Ir Hf Ir Ir Ir Hf Ir Ir Ir Hf Ir Ir Ir Hf Ir Ir Ir Ti Ti C C Ti Ti Ti Ti C C Ti Ti Ti Ti C C Ti Ti Ti Ti C C Ti Ti Ti Ti C C Ti Ti Ti Ti C C Ti Ti Ti Ti C C Ti Ti Ti Ti C C Ti Ti Ti Ti C C Ti Ti Ti Ti C C Ti Ti Ti Ti C C Ti Ti Ti Ti C C Ti Ti", "substrate_atoms": 60, "positions_from_the_learned_potential_A": [[-3.92, 3.92, 6.8], [-1.96, 5.88, 6.81], [-3.92, 5.89, 8.72], [-1.96, 3.93, 8.72], [-3.93, 3.93, 10.73], [-1.96, 5.89, 10.69], [-3.93, 5.89, 12.67], [-1.96, 3.93, 12.65], [-3.9, 3.94, 14.59], [-1.94, 5.85, 14.66], [-3.93, 6.01, 16.59], [-1.98, 3.93, 16.68], [-3.92, 7.85, 6.8], [-1.96, 9.81, 6.81], [-3.92, 9.81, 8.72], [-1.96, 7.85, 8.72], [-3.93, 7.85, 10.73], [-1.96, 9.81, 10.69], [-3.92, 9.82, 12.65], [-1.96, 7.85, 12.68], [-3.94, 7.88, 14.59], [-2.0, 9.81, 14.66], [-3.93, 9.82, 16.67], [-1.98, 7.78, 16.56], [-3.92, 11.78, 6.8], [-5.89, 5.88, 6.81], [0.0, 1.96, 8.72], [-5.89, 3.93, 8.72], [3.92, 7.85, 10.73], [-5.89, 5.89, 10.69], [0.0, 1.96, 12.67], [-5.89, 3.92, 12.67], [-3.92, 11.76, 14.59], [-5.89, 5.89, 14.68], [0.01, 1.84, 16.58], [-5.77, 3.97, 16.57], [0.0, 3.92, 6.8], [1.97, 5.88, 6.81], [0.0, 5.89, 8.72], [-5.89, 7.85, 8.72], [-0.0, 3.93, 10.73], [1.96, 5.89, 10.69], [0.01, 5.89, 12.67], [1.96, 3.93, 12.67], [-0.03, 3.9, 14.6], [2.0, 5.9, 14.66], [0.06, 5.87, 16.56], [1.86, 3.89, 16.59], [0.0, 7.85, 6.8], [-1.96, 1.96, 6.81], [0.0, 9.81, 8.72], [1.96, 7.85, 8.72], [-0.0, 7.85, 10.73], [-1.96, 1.96, 10.69], [-0.0, 9.82, 12.67], [1.96, 7.85, 12.68], [-0.0, 7.86, 14.62], [-1.99, 2.0, 14.67], [-3.97, 1.99, 16.6], [1.97, 7.92, 16.59], [-6.0, 5.93, 28.75], [-2.8, 7.0, 28.76], [0.02, 3.02, 29.04], [-0.97, 5.97, 29.04], [-3.79, 9.93, 28.93], [0.87, 4.94, 28.93], [-0.94, 5.87, 26.84], [-0.02, 3.12, 26.84], [0.98, 4.98, 26.89], [-3.9, 9.9, 26.9], [-4.93, 8.05, 26.93], [2.02, 6.84, 26.93], [-4.02, 9.86, 24.82], [1.11, 5.02, 24.82], [1.98, 6.95, 24.85], [-4.89, 7.93, 24.85], [-5.77, 6.01, 24.86], [-3.04, 6.91, 24.86], [-4.86, 7.82, 22.77], [1.94, 7.06, 22.77], [-0.96, 1.06, 22.8], [0.02, 7.93, 22.79], [-1.0, 6.08, 22.81], [0.06, 2.93, 22.79], [-0.11, 7.89, 20.73], [-0.87, 1.11, 20.75], [0.02, 3.03, 20.69], [-0.97, 5.96, 20.72], [-3.81, 9.92, 20.74], [0.89, 4.96, 20.61], [-7.08, 3.96, 18.6], [-0.03, 3.19, 18.59], [0.98, 4.97, 18.44], [-3.97, 9.84, 18.72], [-4.7, 7.85, 18.6], [1.94, 6.76, 18.66], [-0.12, 7.89, 28.75], [-0.83, 1.11, 28.76], [-1.94, 8.91, 29.04], [-6.86, 4.01, 29.04], [-1.82, 4.05, 28.93], [-5.02, 2.98, 28.93], [-6.82, 3.91, 26.84], [-1.98, 9.01, 26.84], [-4.9, 3.02, 26.89], [-1.94, 4.01, 26.9], [-2.97, 2.16, 26.93], [-3.87, 4.87, 26.93], [-2.06, 3.97, 24.82], [-4.78, 3.06, 24.82], [-3.91, 4.99, 24.85], [-2.93, 2.04, 24.85], [0.12, 7.97, 24.86], [-1.08, 1.02, 24.86], [-2.9, 1.94, 22.77], [-3.95, 5.09, 22.77], [-2.93, 6.95, 22.8], [-5.87, 5.97, 22.78], [-6.89, 4.12, 22.8], [-1.91, 8.82, 22.81], [-5.99, 5.93, 20.71], [-2.83, 6.99, 20.76], [-1.95, 8.92, 20.72], [-6.87, 4.0, 20.7], [-1.84, 4.04, 20.74], [-5.01, 2.99, 20.62], [-1.21, 5.95, 18.62], [-1.98, 9.05, 18.62], [-4.93, 2.98, 18.45], [-2.01, 3.96, 18.72], [-2.76, 1.96, 18.64], [-3.96, 4.78, 18.65]], "relaxed_positions_A": [[-3.92, 3.92, 6.8], [-1.96, 5.88, 6.81], [-3.92, 5.89, 8.72], [-1.96, 3.93, 8.72], [-3.93, 3.93, 10.73], [-1.96, 5.89, 10.69], [-3.93, 5.89, 12.67], [-1.96, 3.93, 12.65], [-3.9, 3.93, 14.58], [-1.94, 5.84, 14.64], [-3.97, 6.05, 16.57], [-1.98, 3.93, 16.66], [-3.92, 7.85, 6.8], [-1.96, 9.81, 6.81], [-3.92, 9.81, 8.72], [-1.96, 7.85, 8.72], [-3.93, 7.85, 10.73], [-1.96, 9.81, 10.69], [-3.93, 9.82, 12.65], [-1.96, 7.86, 12.68], [-3.94, 7.88, 14.57], [-2.01, 9.8, 14.67], [-3.93, 9.82, 16.66], [-1.98, 7.72, 16.6], [-3.92, 11.78, 6.8], [-5.89, 5.88, 6.81], [0.0, 1.96, 8.72], [-5.89, 3.93, 8.72], [3.92, 7.85, 10.73], [-5.89, 5.89, 10.69], [-0.0, 1.96, 12.67], [-5.89, 3.92, 12.66], [-3.91, 11.76, 14.58], [-5.89, 5.89, 14.66], [0.04, 1.79, 16.57], [-5.72, 3.99, 16.61], [0.0, 3.92, 6.8], [1.97, 5.88, 6.81], [0.0, 5.89, 8.72], [-5.89, 7.85, 8.72], [-0.0, 3.93, 10.73], [1.96, 5.89, 10.69], [-0.0, 5.89, 12.67], [1.96, 3.93, 12.66], [-0.03, 3.92, 14.59], [2.0, 5.9, 14.66], [0.11, 5.88, 16.61], [1.8, 3.86, 16.62], [0.0, 7.85, 6.8], [-1.96, 1.96, 6.81], [0.0, 9.81, 8.72], [1.96, 7.85, 8.72], [-0.0, 7.85, 10.73], [-1.96, 1.96, 10.69], [-0.0, 9.81, 12.67], [1.96, 7.85, 12.67], [-0.0, 7.86, 14.63], [-1.98, 2.01, 14.64], [-4.01, 1.96, 16.62], [1.97, 7.98, 16.61], [-6.0, 5.93, 28.84], [-2.8, 7.0, 28.85], [0.02, 3.02, 29.14], [-0.97, 5.98, 29.14], [-3.79, 9.94, 29.03], [0.87, 4.94, 29.03], [-0.94, 5.87, 26.94], [-0.02, 3.13, 26.94], [0.99, 4.98, 26.99], [-3.9, 9.9, 26.99], [-4.93, 8.05, 27.02], [2.02, 6.84, 27.02], [-4.02, 9.86, 24.91], [1.11, 5.03, 24.91], [1.98, 6.95, 24.95], [-4.89, 7.93, 24.95], [-5.77, 6.01, 24.96], [-3.04, 6.91, 24.96], [-4.86, 7.83, 22.86], [1.94, 7.05, 22.86], [-0.96, 1.07, 22.87], [0.01, 7.93, 22.86], [-0.99, 6.07, 22.85], [0.06, 2.93, 22.84], [-0.09, 7.91, 20.78], [-0.88, 1.11, 20.8], [0.03, 3.04, 20.74], [-0.96, 5.96, 20.76], [-3.82, 9.92, 20.74], [0.89, 4.96, 20.61], [-7.11, 3.96, 18.61], [-0.04, 3.16, 18.61], [1.0, 4.93, 18.46], [-3.97, 9.84, 18.71], [-4.67, 7.84, 18.57], [1.92, 6.74, 18.65], [-0.12, 7.89, 28.84], [-0.83, 1.11, 28.85], [-1.94, 8.91, 29.14], [-6.86, 4.01, 29.14], [-1.82, 4.05, 29.03], [-5.02, 2.98, 29.03], [-6.82, 3.91, 26.94], [-1.98, 9.02, 26.94], [-4.9, 3.02, 26.99], [-1.94, 4.01, 26.99], [-2.97, 2.16, 27.02], [-3.87, 4.88, 27.02], [-2.06, 3.97, 24.91], [-4.78, 3.06, 24.91], [-3.91, 4.99, 24.95], [-2.93, 2.04, 24.95], [0.12, 7.97, 24.96], [-1.08, 1.03, 24.96], [-2.89, 1.94, 22.87], [-3.95, 5.09, 22.86], [-2.92, 6.95, 22.87], [-5.87, 5.97, 22.85], [-6.88, 4.11, 22.84], [-1.91, 8.82, 22.86], [-5.97, 5.93, 20.77], [-2.83, 6.98, 20.81], [-1.95, 8.94, 20.77], [-6.88, 4.0, 20.74], [-1.84, 4.03, 20.73], [-5.01, 3.01, 20.61], [-1.22, 5.96, 18.63], [-1.97, 9.06, 18.63], [-4.93, 3.01, 18.46], [-2.02, 3.96, 18.71], [-2.76, 1.94, 18.63], [-3.95, 4.81, 18.64]], "largest_force_eV_per_A": 0.031}, "run_times": ["structure search with the learned potential PET-MAD and D3 (132 atoms): 152 s on 16 vCPUs (Intel Xeon).", "r²SCAN+rVV10 relaxation of a slab in our DFT code, 5 runs (60 to 132 atoms): 30 to 268 s each on 16 vCPUs (AMD EPYC).", "r²SCAN+rVV10 single point of a slab in our DFT code, 5 runs (60 to 132 atoms): 33 to 312 s each on 16 vCPUs (AMD EPYC)."]}